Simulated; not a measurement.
{"formula": "HfVCl6", "space_group": "P-31c", "property": "one free layer's structure and bands, and the energy to peel it off the crystal", "method": {"name": "r²SCAN+U+rVV10 (U = 1 eV on V), with HSE06 for the gap that is marked so", "program": "dft", "known_error": "Layers with moments or a Hubbard U are all but untested against measurement, and in our tests of r²SCAN+rVV10 on others its exfoliation energies lay within the wide scatter of measurements for three crystals and 35% under the one measurement for a fourth, the gaps of 11 monolayers were on average a fifth narrower than tunnelling spectra give on a substrate (which itself narrows them), and the ionisation energies of three dichalcogenides were within 0.15 eV of the usual values on a substrate, so that with the narrow gaps their affinities came out 0.4 to 0.6 eV too large, while wide-gap BN's ionisation energy was 1.5 eV too small. Those tests were all without HSE06."}, "notes": ["The gap is called direct or indirect in the zone of the layer's magnetic cell.", "X lies along the layer's a, and Y along its b.", "The layer's gap and levels depend on the Hubbard U, and on the program: in our tests on three such layers, two programs' gaps differed by 0.03 to 0.5 eV.", "The layer's other figures leave out spin–orbit coupling.", "The free layer keeps the order of spins that it has within the crystal, and no other was tried.", "The shortest contact between the crystal's layers is Cl–Cl.", "The layer was relaxed with about 14 Å of vacuum between its images, keeping its symmetry, and wasn't tested for distortions or unstable vibrations. Its cell is converged to about 0.3% by its stress, with any steps made between relaxations in fixed cells.", "The space group and the ground state are the bulk crystal's, as are the sizes of the errors in the later notes, though their warnings about the method hold for the layer too.", "The remaining notes are on the crystal's structure and ground state.", "In our tests on five chlorides and bromides, the gap in r²SCAN with a U was up to 1.5 eV too narrow.", "r²SCAN+U+rVV10 can choose the wrong magnetic order, or give one to a crystal that really has none."], "caution": "Some of these results are doubtful; see the notes after them.", "values": {"exfoliation_energy_meV_per_Å2": 12.3, "exfoliation_energy_meV_per_atom": 51, "layer_band_gap_eV": 2.42, "layer_gap_is_direct": null, "layer_least_direct_gap_eV": 2.44, "layer_least_direct_gap_at": "S", "layer_band_gap_hse06_eV": 3.28, "layer_band_gap_with_spin_orbit_eV": 2.37, "layer_ionisation_energy_eV": 6.22, "layer_electron_affinity_eV": 3.81, "layer_magnetic_order": "antiferromagnetic", "layer_thickness_between_outermost_nuclei_Å": 2.83, "layer_strain_when_freed_percent": 0.2, "layer_spacing_in_the_crystal_Å": 5.85, "shortest_contact_between_layers_Å": 3.66}, "structure": {"free_layer": {"layer_group_in_its_standard_setting": "p312", "cell": {"a": 6.229, "b": 10.79, "gamma": 90.0}, "columns": ["element", "x", "y", "height_Å", "moment_within_its_sphere_μB"], "atoms": [["Hf", 0.0, 0.0, 0.0, 0.0], ["Hf", 0.5, 0.5, 0.0, 0.0], ["V", 0.0, 0.6667, 0.0, -2.46], ["V", 0.5, 0.1667, 0.0, 2.46], ["Cl", 0.3222, 0.0073, -1.416, 0.01], ["Cl", 0.328, 0.6574, -1.416, 0.0], ["Cl", 0.3498, 0.3353, -1.416, 0.0], ["Cl", 0.8222, 0.5073, -1.416, -0.01], ["Cl", 0.828, 0.1575, -1.416, 0.0], ["Cl", 0.8498, 0.8353, -1.416, 0.0], ["Cl", 0.1502, 0.8353, 1.416, 0.0], ["Cl", 0.172, 0.1575, 1.416, 0.0], ["Cl", 0.1778, 0.5073, 1.416, -0.01], ["Cl", 0.6502, 0.3353, 1.416, 0.0], ["Cl", 0.672, 0.6574, 1.416, 0.0], ["Cl", 0.6778, 0.0073, 1.416, 0.01]], "relaxed_in": "r²SCAN+U+rVV10 (U = 1 eV on V)"}, "bulk_crystal": {"cell": {"a": 6.216, "c": 11.705}, "sites": [["Hf", "2c", "1/3", "2/3", 0.25], ["V", "2a", 0, 0, 0.25], ["Cl", "12i", 0.0165, 0.3373, 0.1293]], "relaxed_in": "r²SCAN+U+rVV10 (U = 1 eV on V)", "starting_structure": "a calculated one from the Open Quantum Materials Database"}}, "ground_state": {"method": "r²SCAN+U+rVV10", "program": "dft", "energy_above_hull_meV_per_atom": 0, "magnetic_order": "antiferromagnetic", "kind_of_order_is_decided_in_this_method": false}, "notes_on_the_results": {"notes": ["The layer's gap comes out indirect, with its valence top at Y and its conduction bottom at S, but by under 0.1 eV, too little for the method to settle.", "In HSE06, by the DFT code, at the same positions and without spin–orbit coupling, the layer's gap is 3.28 eV. The crystal's gap in HSE06 is 3.27 eV.", "In the DFT code's r²SCAN+U+rVV10, the layer's gap is 2.37 eV with spin–orbit coupling and 2.42 eV without. The run with the coupling was started with the spins along the layer's normal.", "The cell given is the layer's magnetic one, with 2 times the area of its chemical cell.", "The remaining notes are on the crystal's structure and ground state.", "The magnetic order is undecided, since the lowest states are too close to rank with confidence.", "The gap depends on the order: in r²SCAN+U+rVV10 and on the same k-points, another state, with a net moment of 3.0 μB per formula unit, has a gap that is 0.11 eV narrower."]}, "run_times": {"this_property": ["r²SCAN+U+rVV10 single point, 3 runs (spin-polarised): from 10 s (16 atoms, 12 k-points, cell with vacuum) to 31 s (32 atoms, 36 k-points) on 16 vCPUs, summing to 59 s.", "r²SCAN+U+rVV10 single point, 5 runs (spin-polarised): from 24 s (16 atoms, 12 k-points, cell with vacuum) to 2.0 min (32 atoms, 36 k-points) on 4 vCPUs, summing to 6.1 min.", "r²SCAN+U+rVV10 single point (32 atoms, 36 k-points, spin-polarised): 3 s on one H100 GPU.", "r²SCAN+U+rVV10 relaxation in a fixed cell (16 atoms, 12 k-points, spin-polarised, cell with vacuum, 4 steps): 52 s on 16 vCPUs (Intel Xeon).", "r²SCAN+U+rVV10 relaxation in a fixed cell, 3 runs (16 atoms, 12 k-points, spin-polarised, cell with vacuum, 4 steps): 32 to 68 s each on 4 vCPUs, summing to 2.3 min.", "r²SCAN+U+rVV10 single point with band energies, 7 runs (16 atoms, spin-polarised, cell with vacuum): from 18 s (6 k-points, bands at 10 k-points) to 2.3 min (12 k-points, bands at 49 k-points) on 16 vCPUs, summing to 8.2 min.", "HSE06 single point with band energies, 2 runs (spin-polarised): 60 s (16 atoms, 4 k-points, bands at 4 k-points, cell with vacuum) and 99 s (32 atoms, 8 k-points, bands at 3 k-points) on 32 vCPUs.", "r²SCAN+U+rVV10+SOC single point with band energies (16 atoms, 6 k-points, bands at 10 k-points, cell with vacuum): 41 s on 16 vCPUs (Intel Xeon).", "Together these used 4.8 vCPU-hours and 3 s of an H100."]}}